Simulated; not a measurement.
{"material": "amorphous Hf₀.₇Sc₀.₃O₁.₈₅ on GaN", "family": "amorphous insulators on GaN and silicon carbide", "design": {"channel": "GaN", "host": "Hf", "guest": "Sc", "share": 0.3, "nitrogen": 0}, "what": "one cell of amorphous Hf₀.₇Sc₀.₃O₁.₈₅", "formula": "Hf24Sc10O63", "method": "Quenched from the melt with the learned potential PET-MAD, which also gave the vibrations, and relaxed with its cell in r²SCAN (our DFT code). The gap with vibrations is from one snapshot, so its difference from the gap at rest is noisy. A gap is at Γ. It passes over one filled level for every 20 anions, and up to as many empty ones that are spread over fewer than ten atoms. The optical permittivity is from r²SCAN in VASP.", "check_against_measurements": {"summary": "Barriers for holes were compared with 18 photoemission values from three groups, mostly of simple oxides on GaN. A change of insulator within one group's values was 0.63 eV off, against 1.03 eV for predicting no change, but among the metal oxides alone it was hardly better than predicting no change. Barriers for electrons failed the same check (1.6 eV off, no better than no change), and oxynitrides, the interface's own dipole and the other properties are unchecked.", "properties": {"barrier for holes": {"bar": "missed, with an error in a change of 0.63 eV, where 0.5 was allowed and predicting no change gives 1.03", "least_change_taken_as_resolved": "0.65 eV"}}, "failed": {"barrier for electrons": "an error in a change of 1.63 eV, against a bar of 0.50 and 1.60 for predicting no change"}}, "known_limit": "Against 12 measured cases on GaN and SiC, ten of this method's conduction edges were within about 0.8 eV, as often high as low. MgO's was about 3 eV too low, and that of an oxide of Al and Ti 1.5 eV too high. So a change in the barrier for electrons between insulators was no better than predicting none.", "caveats": ["By our own rule, a cell is partly crystallised if its cations' strongest Bragg peak is over half a perfect crystal's. Glassy ones have 0.15 to 0.4 of it, and some lie between.", "The hybrid's gaps of these glasses can miss those of real films by about 2 eV either way. Silica's is 9.9 eV against a measured 8.9 (Afanas'ev and Stesmans, 2000), and MgO's barriers on GaN are 2.3 eV for holes and 0.1 for electrons, against a measured 1.2 and 2.8 (Supardan and colleagues, 2019)."], "quench_ps": 13.8, "partly_crystallised": false, "density_g_cm3": 7.585, "optical_permittivity_zz": 4.045, "gap_ev": {"r2scan": 4.456, "hse06": 5.572, "dielectric_dependent_pbe0": 6.304, "dielectric_dependent_pbe0_with_vibrations": 6.201}, "cations": {"Hf": {"anions_around": 6.25, "median_bond_angstrom": 2.099}, "Sc": {"anions_around": 5.8, "median_bond_angstrom": 2.114}}, "largest_force_left_ev_angstrom": 0.037, "structure_from_learned_potential": {"lattice_angstrom": [[10.787, 0.0, 0.0], [0.0, 10.787, 0.0], [0.0, 0.0, 10.787]], "sites_fractional": [["O", 0.8582, 0.8993, 0.0323], ["Sc", 0.9194, 0.2037, 0.731], ["O", 0.2155, 0.9354, 0.6072], ["O", 0.3917, 0.4368, 0.4351], ["Hf", 0.5285, 0.7244, 0.7735], ["Sc", 0.3234, 0.2098, 0.1956], ["O", 0.5873, 0.8702, 0.2727], ["Hf", 0.557, 0.4811, 0.5033], ["O", 0.3594, 0.0584, 0.3028], ["O", 0.6008, 0.6331, 0.4171], ["Hf", 0.1346, 0.7091, 0.9693], ["O", 0.5035, 0.5761, 0.1436], ["O", 0.7157, 0.2819, 0.1005], ["O", 0.7129, 0.3829, 0.576], ["O", 0.311, 0.3876, 0.8671], ["Hf", 0.5697, 0.2079, 0.0047], ["Hf", 0.8839, 0.7178, 0.7656], ["Hf", 0.7294, 0.7609, 0.4293], ["O", 0.264, 0.8158, 0.8628], ["Hf", 0.2011, 0.7643, 0.686], ["O", 0.1752, 0.0597, 0.8985], ["O", 0.0981, 0.0893, 0.4045], ["O", 0.8847, 0.2901, 0.3939], ["Hf", 0.0214, 0.6837, 0.3644], ["O", 0.1233, 0.5253, 0.3751], ["O", 0.434, 0.6046, 0.885], ["O", 0.9921, 0.338, 0.6146], ["O", 0.5925, 0.2126, 0.8161], ["O", 0.1022, 0.8712, 0.0549], ["Sc", 0.4666, 0.1867, 0.6728], ["O", 0.3423, 0.8758, 0.1192], ["O", 0.9018, 0.0651, 0.2206], ["Hf", 0.6912, 0.8946, 0.9245], ["O", 0.0419, 0.4128, 0.9416], ["O", 0.1689, 0.6071, 0.8038], ["O", 0.4802, 0.3745, 0.6646], ["O", 0.6803, 0.7826, 0.0849], ["O", 0.2375, 0.5867, 0.0757], ["O", 0.8617, 0.9318, 0.4794], ["Sc", 0.5021, 0.7663, 0.1276], ["Hf", 0.7185, 0.2248, 0.4457], ["Hf", 0.0101, 0.1931, 0.2829], ["Hf", 0.2369, 0.3643, 0.482], ["O", 0.5012, 0.8414, 0.9418], ["O", 0.5729, 0.4108, 0.9503], ["O", 0.6348, 0.3792, 0.3555], ["Sc", 0.3533, 0.5086, 0.7381], ["O", 0.4008, 0.1254, 0.0331], ["Hf", 0.5201, 0.0096, 0.3805], ["Sc", 0.1935, 0.9485, 0.2075], ["O", 0.0678, 0.747, 0.5482], ["O", 0.8386, 0.7913, 0.2727], ["O", 0.1046, 0.8499, 0.3361], ["O", 0.2434, 0.3514, 0.0896], ["O", 0.0186, 0.6269, 0.181], ["O", 0.9259, 0.554, 0.6912], ["O", 0.2889, 0.2153, 0.5872], ["Hf", 0.0465, 0.9458, 0.5021], ["Hf", 0.3477, 0.9612, 0.944], ["O", 0.5461, 0.1487, 0.5109], ["O", 0.0195, 0.0588, 0.6631], ["O", 0.9962, 0.3372, 0.1537], ["Hf", 0.2012, 0.0984, 0.7073], ["O", 0.6697, 0.0961, 0.3117], ["O", 0.6089, 0.8976, 0.5051], ["O", 0.4744, 0.3247, 0.14], ["O", 0.7839, 0.5148, 0.1043], ["Hf", 0.1266, 0.4676, 0.191], ["Sc", 0.8651, 0.3606, 0.012], ["O", 0.9521, 0.1668, 0.9389], ["O", 0.5942, 0.5685, 0.6862], ["O", 0.7801, 0.7642, 0.6153], ["O", 0.1169, 0.2565, 0.7816], ["O", 0.7786, 0.143, 0.6096], ["Sc", 0.8496, 0.691, 0.0956], ["O", 0.8635, 0.6113, 0.431], ["Hf", 0.0694, 0.4479, 0.7581], ["O", 0.9529, 0.6612, 0.9425], ["Sc", 0.9939, 0.9708, 0.9245], ["O", 0.6004, 0.9058, 0.7483], ["O", 0.3769, 0.0579, 0.7737], ["O", 0.6529, 0.0402, 0.0429], ["O", 0.7166, 0.7133, 0.8541], ["Hf", 0.1258, 0.24, 0.9731], ["Hf", 0.3864, 0.4706, 0.0162], ["Sc", 0.882, 0.4515, 0.527], ["Hf", 0.7598, 0.9548, 0.1909], ["O", 0.3762, 0.697, 0.6594], ["Hf", 0.643, 0.3991, 0.778], ["O", 0.2049, 0.4727, 0.6256], ["O", 0.0414, 0.8219, 0.7968], ["O", 0.8319, 0.9452, 0.7999], ["O", 0.1526, 0.1266, 0.1422], ["Hf", 0.6302, 0.438, 0.1761], ["O", 0.1843, 0.3075, 0.3115], ["Hf", 0.7413, 0.9577, 0.6313], ["O", 0.8162, 0.3527, 0.8252]]}, "structure_after_r2scan": {"lattice_angstrom": [[10.872, 0.131, -0.093], [0.131, 10.759, 0.046], [-0.093, 0.046, 10.749]], "sites_fractional": [["O", 0.8581, 0.8993, 0.0325], ["Sc", 0.9192, 0.2071, 0.731], ["O", 0.2104, 0.9346, 0.6102], ["O", 0.3914, 0.4409, 0.4266], ["Hf", 0.5259, 0.7278, 0.7766], ["Sc", 0.3248, 0.2076, 0.1929], ["O", 0.5983, 0.8701, 0.2749], ["Hf", 0.5552, 0.4815, 0.4984], ["O", 0.3624, 0.0573, 0.3037], ["O", 0.6032, 0.6345, 0.4181], ["Hf", 0.1341, 0.7105, 0.9701], ["O", 0.5054, 0.5775, 0.1416], ["O", 0.7163, 0.2813, 0.0963], ["O", 0.712, 0.3853, 0.5751], ["O", 0.321, 0.3933, 0.8623], ["Hf", 0.5674, 0.2078, 0.0046], ["Hf", 0.8827, 0.7199, 0.7677], ["Hf", 0.7297, 0.7615, 0.4273], ["O", 0.2626, 0.8158, 0.8663], ["Hf", 0.1988, 0.7642, 0.689], ["O", 0.1717, 0.0567, 0.8998], ["O", 0.1023, 0.0782, 0.3975], ["O", 0.8856, 0.286, 0.3952], ["Hf", 0.0206, 0.6815, 0.3647], ["O", 0.1251, 0.5217, 0.3755], ["O", 0.4328, 0.6104, 0.8878], ["O", 0.9955, 0.3405, 0.6174], ["O", 0.5874, 0.2106, 0.8163], ["O", 0.103, 0.8711, 0.059], ["Sc", 0.4624, 0.1834, 0.6702], ["O", 0.3441, 0.8746, 0.1238], ["O", 0.9044, 0.0665, 0.2193], ["Hf", 0.6904, 0.896, 0.924], ["O", 0.0381, 0.4133, 0.939], ["O", 0.1719, 0.6074, 0.8068], ["O", 0.4794, 0.3707, 0.6557], ["O", 0.6827, 0.7838, 0.0844], ["O", 0.235, 0.584, 0.0787], ["O", 0.8577, 0.9362, 0.4792], ["Sc", 0.507, 0.7675, 0.1291], ["Hf", 0.7209, 0.2252, 0.4455], ["Hf", 0.0106, 0.1922, 0.2843], ["Hf", 0.2399, 0.3717, 0.4775], ["O", 0.5016, 0.8457, 0.9431], ["O", 0.5728, 0.4121, 0.9493], ["O", 0.6337, 0.3783, 0.3528], ["Sc", 0.362, 0.5129, 0.7338], ["O", 0.4024, 0.1238, 0.034], ["Hf", 0.5259, 0.0109, 0.3788], ["Sc", 0.194, 0.9468, 0.2155], ["O", 0.0631, 0.7476, 0.5515], ["O", 0.8435, 0.7898, 0.2737], ["O", 0.1059, 0.8432, 0.3392], ["O", 0.2418, 0.3482, 0.0838], ["O", 0.0158, 0.6215, 0.1826], ["O", 0.9294, 0.5553, 0.6954], ["O", 0.2853, 0.2159, 0.5849], ["Hf", 0.0429, 0.9441, 0.5035], ["Hf", 0.3431, 0.9609, 0.948], ["O", 0.5521, 0.1453, 0.5132], ["O", 0.0188, 0.0627, 0.6611], ["O", 0.9985, 0.3314, 0.1475], ["Hf", 0.2003, 0.0999, 0.7065], ["O", 0.6719, 0.0985, 0.3112], ["O", 0.6062, 0.8952, 0.5063], ["O", 0.474, 0.3255, 0.1381], ["O", 0.7833, 0.5143, 0.1047], ["Hf", 0.1257, 0.4632, 0.1882], ["Sc", 0.8622, 0.3636, 0.0091], ["O", 0.9494, 0.1651, 0.9337], ["O", 0.5804, 0.5653, 0.6885], ["O", 0.7791, 0.7661, 0.6145], ["O", 0.1233, 0.258, 0.7867], ["O", 0.7803, 0.1454, 0.6131], ["Sc", 0.8502, 0.69, 0.096], ["O", 0.8652, 0.6112, 0.4329], ["Hf", 0.0788, 0.4487, 0.7581], ["O", 0.9534, 0.6633, 0.9445], ["Sc", 0.9925, 0.9694, 0.9248], ["O", 0.598, 0.9108, 0.7486], ["O", 0.3729, 0.0584, 0.7762], ["O", 0.6541, 0.0412, 0.0437], ["O", 0.7147, 0.7139, 0.8525], ["Hf", 0.1189, 0.2352, 0.9771], ["Hf", 0.3845, 0.4732, 0.015], ["Sc", 0.8788, 0.4544, 0.5341], ["Hf", 0.7648, 0.9572, 0.1912], ["O", 0.374, 0.7043, 0.6604], ["Hf", 0.6374, 0.3935, 0.7764], ["O", 0.211, 0.4767, 0.6241], ["O", 0.0409, 0.8214, 0.801], ["O", 0.8308, 0.9391, 0.7979], ["O", 0.155, 0.1234, 0.1429], ["Hf", 0.6309, 0.4367, 0.1714], ["O", 0.1844, 0.3042, 0.31], ["Hf", 0.7361, 0.96, 0.6309], ["O", 0.8105, 0.3522, 0.8235]]}, "run_times": ["r²SCAN and HSE06 on the channel's crystal in our DFT code (4 atoms): 11 s on 16 vCPUs (Intel Xeon).", "melt, quench and vibrations of the glass with PET-MAD, 6 runs (97 atoms): 1,925 to 2,149 s each on 4 vCPUs (AMD EPYC).", "r²SCAN relaxation of the glass in our DFT code, 6 runs (97 atoms): 108 to 354 s each on 16 vCPUs (AMD EPYC, Intel Xeon).", "levels of the glass in our DFT code, once with HSE06 and twice with dielectric-dependent PBE0, 6 runs (97 atoms): 325 to 1,279 s each on 16 vCPUs (AMD EPYC, Intel Xeon).", "melt and quench of the insulator on the channel with PET-MAD, 10 runs (291 atoms): 1,119 to 1,877 s each on 16 vCPUs (AMD EPYC).", "r²SCAN relaxation of the stack in our DFT code, 10 runs (381 atoms): 433 to 1,023 s each on 16 vCPUs (AMD EPYC, Intel Xeon)."]}